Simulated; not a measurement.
{"formula": "RbMo(SO4)2", "space_group": "P-3", "property": "electric field gradients and quadrupole couplings", "method": {"name": "r²SCAN+U (U = 2.7 eV on Mo)", "program": "dft", "known_error": "In our tests on 74 crystals, none a known magnet or with a U, 83 quadrupole couplings lay typically 10% from the measured ones, but small ones can be far off, and in four salts with nearly degenerate d orbitals Fe's Mössbauer splittings were mostly 1.6 to 3 times too large."}, "notes": ["The gradients are for atoms at rest. Vzz is the tensor's principal value of largest size. A coupling is the size of eQVzz/h, for the isotope's tabulated quadrupole moment Q (Stone, IAEA, INDC(NDS)-0833, 2021). A site's number counts its element's sites in the structure's order.", "The gradients are those of the magnetic state, whose order, uneven filling of the orbitals or slight distortion can give a site a gradient or an asymmetry that the structure's symmetry forbids. Where it makes a site's atoms differ, the largest is given. An NQR line leaves out the hyperfine field of that order, which would split it.", "The remaining notes are on the crystal's structure and ground state.", "The gap in r²SCAN+U may be too narrow, but a U on Mo or W can also open a gap in a crystal that is really a metal.", "r²SCAN+U can choose the wrong magnetic order, or give one to a crystal that really has none."], "caution": "The crystal's structure or ground state is in some doubt; see the notes after the results.", "structure": {"cell": {"a": 4.916, "c": 8.477}, "sites": [["Rb", "1a", 0, 0, 0], ["Mo", "1b", 0, 0, 0.5], ["S", "2d", "1/3", "2/3", 0.2878], ["O", "2d", "1/3", "2/3", 0.1168], ["O", "6g", 0.0636, 0.3686, 0.3476]], "relaxed_in": "r²SCAN+U (U = 2.7 eV on Mo)", "starting_structure": "a calculated one from the Alexandria database"}, "values": {"sites": {"Rb": {"Vzz_1e21_V_per_m2": 4.38, "asymmetry": 0.0, "Vzz_axis": "along c", "isotope": "87Rb", "quadrupole_coupling_size_MHz": 14.1, "highest_NQR_line_MHz": 7.07}, "Mo": {"Vzz_1e21_V_per_m2": -2.38, "asymmetry": 0.0, "isotope": "95Mo", "quadrupole_coupling_size_MHz": 1.26, "highest_NQR_line_MHz": 0.379}, "S": {"Vzz_1e21_V_per_m2": -3.31, "asymmetry": 0.0, "isotope": "33S", "quadrupole_coupling_size_MHz": 5.56, "highest_NQR_line_MHz": 2.78}, "O1": {"Vzz_1e21_V_per_m2": 12.8, "asymmetry": 0.0, "isotope": "17O", "quadrupole_coupling_size_MHz": 7.94, "highest_NQR_line_MHz": 2.38}, "O2": {"Vzz_1e21_V_per_m2": 14.5, "asymmetry": 0.19, "isotope": "17O", "quadrupole_coupling_size_MHz": 8.97, "highest_NQR_line_MHz": 2.67}}}, "ground_state": {"method": "r²SCAN+U", "program": "dft", "energy_above_hull_meV_per_atom": 0, "magnetic_order": "ferromagnetic", "kind_of_order_is_decided_in_this_method": false}, "notes_on_the_results": {"notes": ["The remaining notes are on the crystal's structure and ground state.", "The magnetic order is undecided, since the lowest states are too close to rank with confidence."]}, "run_times": {"this_property": ["r²SCAN+U single point with electric field gradients (12 atoms, 288 k-points, spin-polarised): 11 s on 16 vCPUs (AMD EPYC)."]}}